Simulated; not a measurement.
{"formula": "SrGeTeO6", "space_group": "P312", "property": "Seebeck coefficient against doping and temperature", "of": {"carriers": "electrons"}, "method": {"name": "Boltzmann equation at a constant relaxation time, on HSE06's bands with spin–orbit coupling, as our own script fitted them to its levels and r²SCAN's", "program": "The DFT code and BoltzTraP2 26.3.1"}, "notes": ["BoltzTraP2 interpolated the bands from 76 k-points that symmetry leaves distinct, and misses further points near the edges by about 2 meV.", "Each mass is that of one parabolic band with as many electrons and the same conductivity or Seebeck coefficient.", "The values without an axis are for grains of all orientations side by side.", "While one sign of carrier conducts, the coefficient depends on how the relaxation time changes with energy, and not on its length. The second set of values has scattering in proportion to the density of states, which in doped crystals missed measurements by more, nearly always falling short, and sometimes had the wrong sign.", "The highest power factor is sought among the dopings of 10¹⁷ to 10²¹ per cm³ that give the coefficient the carriers' own sign, and leave the Fermi level within 0.5 eV of the gap.", "Doping only moves the Fermi level in the static crystal's bands, which is crude at 10²¹ per cm³. Phonon drag and polarons are left out, and whether the crystal can be so doped or so heated isn't calculated.", "The remaining notes are on the crystal's structure and ground state.", "The gap in r²SCAN is typically 20 to 30% too narrow, by our tests."], "caution": "Some of these results are doubtful; see the notes after them.", "values": {"net_doping_per_cm3": [1e+18, 1e+19, 1e+20, 1e+21], "seebeck_coefficient_microvolt_per_K": {"300 K": [-396, -206, -66, null], "600 K": [-487, -292, -120, null], "900 K": [-542, -345, -163, null]}, "seebeck_coefficient_with_scattering_by_density_of_states_microvolt_per_K": {"300 K": [-345, -161, -39, null], "600 K": [-435, -241, -79, null], "900 K": [-486, -291, -113, null]}, "seebeck_coefficient_by_axis_microvolt_per_K": {"a": {"300 K": [-396, -206, -66, null], "600 K": [-488, -292, -121, null], "900 K": [-543, -346, -164, null]}, "c": {"300 K": [-395, -205, -65, null], "600 K": [-485, -290, -118, null], "900 K": [-538, -342, -159, null]}}, "conductivity_over_relaxation_time_1e18_per_ohm_m_s": {"300 K": [0.059, 0.59, 5.5, null], "600 K": [0.057, 0.56, 5.3, null], "900 K": [0.054, 0.53, 5.1, null]}, "conductivity_over_relaxation_time_by_axis_1e18_per_ohm_m_s": {"a": {"300 K": [0.067, 0.66, 6.2, null], "600 K": [0.064, 0.63, 6.0, null], "900 K": [0.061, 0.6, 5.8, null]}, "c": {"300 K": [0.045, 0.44, 4.1, null], "600 K": [0.042, 0.42, 3.9, null], "900 K": [0.04, 0.4, 3.7, null]}}, "fermi_level_above_the_conduction_band_bottom_eV": {"300 K": [-0.05, 0.02, 0.16, null], "600 K": [-0.16, -0.04, 0.14, null], "900 K": [-0.3, -0.11, 0.11, null]}, "conductivity_mass_in_electron_masses": {"300 K": [0.47, 0.48, 0.52, null], "600 K": [0.5, 0.5, 0.53, null], "900 K": [0.53, 0.53, 0.55, null]}, "seebeck_mass_in_electron_masses": {"300 K": [0.47, 0.47, 0.48, null], "600 K": [0.48, 0.48, 0.49, null], "900 K": [0.48, 0.49, 0.49, null]}, "highest_power_factor_over_relaxation_time_1e10_W_per_m_K2_s": {"300 K": 2.8, "600 K": 7.7, "900 K": 14}, "doping_at_that_power_factor_per_cm3": {"300 K": 3e+19, "600 K": 8e+19, "900 K": 1e+20}, "seebeck_coefficient_at_that_power_factor_microvolt_per_K": {"300 K": -129, "600 K": -135, "900 K": -139}, "gap_of_these_bands_eV": 5.13}, "structure": {"cell": {"a": 5.079, "c": 5.442}, "sites": [["Sr", "1a", 0, 0, 0], ["Ge", "1d", "1/3", "2/3", 0.5], ["Te", "1f", "2/3", "1/3", 0.5], ["O", "6l", 0.004, 0.3823, 0.6977]], "relaxed_in": "r²SCAN", "starting_structure": "a measured one from the Crystallography Open Database"}, "ground_state": {"method": "r²SCAN", "program": "dft", "energy_above_hull_meV_per_atom": 0, "magnetic_order": "none"}, "notes_on_the_results": {"notes": ["The bands are r²SCAN's, corrected by a fit to HSE06's own levels at 43 k-points. Near the edges the fit misses a point that is left out of it by about 6 meV, on average.", "The bands have a gap of 5.13 eV, against a gap of 4.01 eV in r²SCAN with spin–orbit coupling.", "Within 0.3 eV of their bottom, the conduction bands have minima at Γ (one valley).", "A null Seebeck coefficient at one doping is where the Fermi level would lie over 0.5 eV beyond the gap, which wasn't calculated."], "on_the_method": {"known_error": "In our only tests with gaps over 1 eV in r²SCAN, on three oxides and TiCoSb, whose gaps reach 2.2 eV, it fell short of all 14 measured coefficients, typically by a third."}}, "run_times": {"this_property": ["r²SCAN+SOC single point with band energies, 2 runs (9 atoms, 81 k-points, bands at 55 k-points): 15 to 16 s each on 16 vCPUs (AMD EPYC).", "r²SCAN+SOC single point with band energies, 3 runs (9 atoms, 81 k-points): from 18 s (bands at 8 k-points) to 25 s (bands at 6 k-points) on 4 vCPUs (AMD EPYC), summing to 64 s.", "Gaussian-process model of a hybrid's correction to the bands, 3 runs: 1 to 2 s each on 4 vCPUs (Intel Xeon), summing to 4 s.", "HSE06+SOC single point with band energies, 2 runs (9 atoms, 4×4×4 k-mesh, light settings): 92 s (bands at 12 k-points) and 3.5 min (bands at 18 k-points) on 16 vCPUs (AMD EPYC).", "BoltzTraP2, band interpolation and Boltzmann transport (9 atoms, 20 bands, 76 irreducible k-points): 13 s on 4 vCPUs (Intel Xeon).", "BoltzTraP2, band interpolation and search for valleys (9 atoms, 20 bands, 76 irreducible k-points): 4 s on 4 vCPUs (Intel Xeon).", "Together these used 94 vCPU-minutes."]}}